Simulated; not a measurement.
{"formula": "C10H10Na2O8S2", "space_group": "P2_1/c", "property": "point defect", "of": {"defect": "N on O's site", "site": ["O", "4e", 0.1833, 0.6077, 0.8395]}, "method": {"name": "HSE06 supercell at one k-point, with the atoms held where r²SCAN+rVV10 left them after a search in PBEsol, and corrected for its size", "program": "VASP 6.6.1, with our DFT code for the band gap and the permittivities, and pydefect 0.10.1 for the correction", "known_error": "Only two deep acceptors' levels were checked, which were 0.06 and 0.13 eV deeper than measured; it binds localised holes less deeply than our study in r²SCAN, by up to 2 eV in the widest gaps."}, "notes": ["The remaining notes are on the crystal's structure and ground state.", "The gap in r²SCAN+rVV10 is typically 20 to 30% too narrow, by our tests."], "caution": "Some of these results are doubtful; see the notes after them.", "values": {"host_band_gap_eV": 3.75, "stable_charges": [1, 0, -1], "transition_levels": [{"charges": "+1/0", "above_valence_band_eV": 0.81, "below_conduction_band_eV": 2.93}, {"charges": "0/-1", "above_valence_band_eV": 2.4, "below_conduction_band_eV": 1.34}]}, "structure": {"cell": {"a": 11.388, "b": 5.481, "c": 10.557, "beta": 97.23}, "sites": [["Na", "4e", 0.0874, 0.0976, 0.1599], ["H", "4e", 0.1227, 0.1456, 0.8806], ["H", "4e", 0.1336, 0.5798, 0.2943], ["H", "4e", 0.3156, 0.237, 0.8662], ["H", "4e", 0.3201, 0.5635, 0.6419], ["H", "4e", 0.4674, -0.0196, 0.7919], ["C", "4e", 0.3529, 0.6298, 0.0273], ["C", "4e", 0.3865, 0.6787, 0.6076], ["C", "4e", 0.4077, 0.2232, 0.3968], ["C", "4e", 0.4385, 0.0247, 0.4802], ["C", "4e", 0.4929, 0.1326, 0.8545], ["O", "4e", 0.0922, 0.0752, 0.7979], ["O", "4e", 0.1351, 0.7354, 0.5424], ["O", "4e", 0.1745, 0.1692, 0.5173], ["O", "4e", 0.1833, 0.6077, 0.8395], ["S", "4e", 0.1994, 0.5813, 0.9792]], "relaxed_in": "r²SCAN+rVV10", "starting_structure": "a measured one from the Crystallography Open Database"}, "ground_state": {"method": "r²SCAN+rVV10", "program": "our DFT code", "energy_above_hull_meV_per_atom": 147, "magnetic_order": "none"}, "notes_on_the_results": {"notes": ["Charges from +1 to −1 were calculated, in a supercell of 128 atoms whose images lie 11.0 Å apart. There, at one mean-value k-point, away from Γ, VASP relaxed twelve defect structures with PBEsol, and then, with r²SCAN+rVV10, the best at each charge that the defect held. A relaxation stops, often at its first step in the second functional, once it is predicted to gain under 4 meV more in the first or 8 meV in the second, and that gain is counted. One that runs out of steps may have up to 50 meV left. The size correction (after Kumagai and Oba) uses a static permittivity of 3.8 to 4.8 by axis. Of two sites it is on the one that is lowest at a charge of −1, by 0.10 eV in PBEsol. Its other charges were started only there, and on another site its levels may differ. Of the four sites that O has, only three were calculated.", "VASP then ran HSE06 on three of the defect's structures and on the perfect cell, with the atoms held. Those are the states that were stable in r²SCAN or might become so, and the hybrid hasn't tested any other charge. The valence-band top is the perfect cell's highest level, moved by r²SCAN's step from its k-point to the true top, and the gap of 3.7 eV is HSE06's by our DFT code.", "As the Fermi level rises through the gap, the defect's charge goes from +1 to 0, then −1. (+1/0) lies 0.81 eV above the valence-band top and 2.93 eV below the conduction-band bottom. (0/−1) lies 2.40 eV above the valence-band top and 1.34 eV below the conduction-band bottom.", "Counting from the valence-band top, the study from r²SCAN+rVV10's energies, in the same gap, has (+1/0) unsettled at 0.17 eV; (0/−1) at 2.95 eV. That study's energy at a charge of 0 isn't plain r²SCAN's, whose self-interaction tends to spread a carrier. The trapped hole's energy is taken from its orbital, as calculated in the same structure without that carrier.", "At a charge of −1, it has 1 C at 1.37 Å and 1 S at 1.60 Å, where O had 1 S at 1.47 Å, and lies 2.4 Å off the site, and one O atom has moved 2.3 Å towards the defect's site. At a charge of 0, with one unpaired electron and 57% of the atoms' spin on one N and two C, it has 1 C at 1.34 Å, where O had 1 S at 1.47 Å (of which 1 S is now 1.68 Å away), and lies 2.4 Å off the site, and one O atom has moved 2.3 Å towards the defect's site. At a charge of +1, it has 1 C at 1.41 Å and 1 S at 1.51 Å, where O had 1 S at 1.47 Å, and lies 1.7 Å off the site, and one O atom has moved 1.9 Å off its site.", "At a charge of 0, HSE06 leaves a force of 1.3 eV/Å, net of any in the perfect cell, on an atom, so that state might gain up to some tenths of an eV by relaxing. With self-interaction taken out, the study in r²SCAN traps a hole 2.95 eV from the valence-band top, at a charge of 0. Methods can differ by half an eV or more on such a carrier, even on one structure.", "It didn't settle on every site, so a lower one may have been missed.", "At a charge of −1 and 0 it has moved so far that it is really an interstitial beside a vacancy. Only the nearest neighbours are listed, so longer bonds may be left out.", "In the study in r²SCAN, the last hole at a charge of +1 is bound hardly more deeply, if at all, than one that traps itself in the perfect crystal, which gains perhaps 0.25 eV with its self-interaction avoided. So it may belong or pass to the host, and that charge may not be stable. HSE06 often makes so wide a gap too narrow, by a few tenths of an eV or, in the widest, by over 2 eV, so levels may lie further from one edge or both than is given, and one just inside the true gap may be missed.", "The remaining notes are on the crystal's structure and ground state.", "Its volume ends 5% smaller than in the measured structure from which it began."]}, "run_times": {"this_property": ["Our DFT code, r²SCAN single point, 2 runs (64 atoms): 9 s (16 k-points) and 17 s (72 k-points) on 16 vCPUs (AMD EPYC).", "Our DFT code, r²SCAN single point with band energies, 3 runs (64 atoms): from 10 s (36 k-points, bands at 4 k-points) to 37 s (16 k-points, bands at 67 k-points) on 16 vCPUs (AMD EPYC), summing to 62 s.", "Our DFT code, HSE06 single point with band energies (64 atoms, 8 k-points, bands at 1 k-point): 1.8 min on 32 vCPUs (Intel Xeon).", "Our DFT code, r²SCAN DFPT Γ-point phonons, permittivity and Born charges with their ground state (64 atoms, 16 k-points, further k-points of its own for the field's response): 2.8 min on 16 vCPUs (AMD EPYC).", "pydefect, finite-size charge corrections, 36 runs: 2 to 4 s each on 4 vCPUs, summing to 87 s.", "Its runs, timed or not, include those on the perfect crystal, and the semilocal search for the defect's structures."]}}